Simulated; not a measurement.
{"formula": "MnCrSe4", "space_group": "C2/m", "property": "magnetic ground state among collinear orders", "method": {"name": "r²SCAN+rVV10", "program": "dft", "known_error": "On metals of V to Ni other than oxides and halides in our tests, it told rightly whether a magnet has a net moment or is an antiferromagnet in 82 of 96, made strong magnets' net moments 14% too large on average, and gave moments to 13 of 22 that have no magnetic order. Its competing phases and elements may have used any of our builds. Put on one zero, their energies agreed within 0.13 meV per atom in nine of ten, but about one magnetic run in fifty ended in another state."}, "notes": ["The moments are spins alone, and a site's is that within a sphere whose radius is about 0.4 of its atom's shortest bond.", "A label such as Se1 counts that element's sites, in the structure's order.", "The polarisation is averaged over about 0.1 eV.", "Moments that are too large can reverse the polarisation's sign, as they do in iron.", "In our tests, without rVV10, r²SCAN made most magnetic metals' net moments too large, a few by over half. A weak moment can be several times too large, and even a large one may not be real.", "Without a U, r²SCAN+rVV10 can turn an insulating sulfide or selenide with moments into a metal, as r²SCAN did GaV₄S₈ in our tests, though most such metals had no gap in HSE06 either."], "caution": "Some of these results are doubtful; see the notes after them.", "structure": {"cell": {"a": 12.881, "b": 3.547, "c": 6.141, "beta": 118.46}, "sites": [["Mn", "2a", 0, 0, 0], ["Cr", "2d", 0, 0.5, 0.5], ["Se", "4i", 0.1246, 0, 0.7933], ["Se", "4i", 0.3761, 0, 0.7118]], "relaxed_in": "r²SCAN+rVV10", "starting_structure": "a calculated one from the Alexandria database"}, "values": {"magnetic_order": "ferromagnetic", "kind_of_order_is_decided_in_this_method": true, "net_moment_μB_per_formula_unit": 5.29, "magnetisation_T": 0.5, "site_moments_μB": {"Mn": 3.26, "Cr": 2.73, "Se1": -0.2, "Se2": -0.2}, "spin_polarisation_at_fermi_level_percent": 45, "list_of_orders": [{"order": "parallel spins", "energy_meV_per_magnetic_atom": 0}, {"order": "spins opposed in none of the Cr–Mn pairs at 3.54 Å, none of the Mn–Mn pairs at 3.55 Å and half of the Cr–Mn pairs at 5.67 Å", "energy_meV_per_magnetic_atom": 9.4}, {"order": "spins opposed in none of the Cr–Mn pairs at 3.54 Å, none of the Mn–Mn pairs at 3.55 Å and all of the Cr–Mn pairs at 5.67 Å", "energy_meV_per_magnetic_atom": 23}, {"order": "Cr opposed to Mn (spins opposed in all of the Cr–Mn pairs at 3.54 Å, none of the Mn–Mn pairs at 3.55 Å and all of the Cr–Mn pairs at 5.67 Å)", "energy_meV_per_magnetic_atom": 113}]}, "ground_state": {"method": "r²SCAN+rVV10", "program": "dft", "energy_above_hull_meV_per_atom": 3}, "notes_on_the_results": {"notes": ["By their coarse meshes of k-points, the list's energies can be several meV off.", "This is the lowest state found from 11 collinear starts. The list's distances and energies, per Mn or Cr atom, are from rougher runs with fewer k-points, on the structure relaxed from parallel spins. With the two compared states relaxed and with the full k-points, the best other state lies 7.8 meV per Mn or Cr atom higher. The list leaves out further states, from +57 up."]}}